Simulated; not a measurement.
{"formula": "DyCo2Si2", "space_group": "I4/mmm", "property": "plasma frequency and Fermi velocity", "method": {"name": "r²SCAN", "program": "Our DFT code and BoltzTraP2 26.3.1", "known_error": "In our tests on 28 metals, its plasma frequencies missed the measured ones by 13% in the median and were mostly too high, most of all in the magnets Fe and FeSn, at 1.7 and 2.6 times the measured."}, "notes": ["BoltzTraP2 interpolated the bands from 264 irreducible k-points. The sums over the Fermi surface are at 300 K, without spin–orbit coupling. The plasma frequency is Drude's, unscreened. All electrons are taken to have one mean free path λ, which isn't calculated. Correlations that make electrons heavier are left out.", "The remaining notes are on the crystal's structure and ground state.", "Dy is calculated as trivalent, with its 4f electrons held in the core, so their moment and levels are left out. Its PAW file is pslibrary's, regenerated with an added f projector that was set by agreement with VASP."], "values": {"plasma_frequency_eV": 4.04, "rms_fermi_velocity_1e5_m_per_s": 4.6, "resistivity_times_mean_free_path_1e-16_ohm_m2": 15.0, "lowest_plasma_frequency_eV": 3.44, "highest_plasma_frequency_eV": 5.02, "resistivity_times_mean_free_path_along_best_axis_1e-16_ohm_m2": 10.8, "resistivity_times_mean_free_path_along_worst_axis_1e-16_ohm_m2": 18.5}, "structure": {"cell": {"a": 3.846, "c": 9.709}, "sites": [["Dy", "2a", 0, 0, 0], ["Co", "4d", 0, 0.5, 0.25], ["Si", "4e", 0, 0, 0.3707]], "relaxed_in": "r²SCAN", "starting_structure": "a measured one from the Crystallography Open Database"}, "ground_state": {"method": "r²SCAN", "program": "our DFT code", "energy_above_hull_meV_per_atom": 0, "magnetic_order_without_4f_moments": "none"}, "notes_on_the_results": {"notes": ["The plasma frequency is 3.44 eV in the ab plane and 5.02 along c, with a root mean square of 4.04. On their own k-mesh, these sums have 0.42 states per eV and atom at the Fermi level.", "The resistivity times λ is 18.5 × 10⁻¹⁶ Ω m² in the ab plane and 10.8 along c, with a harmonic mean of 15.0."]}, "run_times": {"this_property": ["Our DFT code, r²SCAN single point with band energies, 3 runs (5 atoms, 600 k-points): from 10 s (bands at 100 k-points) to 13 s (bands at 264 k-points) on 4 vCPUs (AMD EPYC), summing to 35 s.", "BoltzTraP2, band interpolation and Boltzmann transport, 2 runs (5 atoms, 6 bands): 7 s (100 irreducible k-points) and 8 s (264 irreducible k-points) on 4 vCPUs (AMD EPYC).", "Together these used 3.3 vCPU-minutes."]}}